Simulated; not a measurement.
{"step": "CH2NH* → CH2* + NH*", "face": "Cu(111)", "about": "Part of a network of reactions for the thermal atomic layer deposition of Cu on itself. The slab was cut from the crystal at rev-vdW-DF2's lattice (a = 3.608 Å), and is 6.2 Å thick, with its lowest 50% of atoms held. In rev-vdW-DF2's tests of this slab with Cl, CO and an adatom, a finer k-mesh than the energies' moved an energy of adsorption by up to 0.02 eV (1.4%), a wider cell (where the site was the same) by 0.03 eV (2.2%), and more held layers by 0.04 eV (3.0%), where the percentages are of those energies' mean size.", "method": "Plane-wave PAW DFT in our DFT code. rev-vdW-DF2 made the structures and vibrations, from starts that learned potentials proposed, and r²SCAN+rVV10, optB88-vdW and RPBE are single points on those structures. optB88-vdW is close kin to rev-vdW-DF2, so their agreement shows little, and RPBE has no dispersion, so it binds large fragments too weakly. A star marks what is adsorbed. Each fragment is alone in its cell on a clean face, where a film that grows is crowded and rough. Energies are electronic, with no zero-point energy unless they say so. The slab is Cu64, with its lowest 32 atoms held, in a cell of 0.90 nm² by 22.5 Å, with a dipole correction. Its k-mesh is 2×2 shifted for structures and 4×4 shifted for energies, which are extrapolated from a Gaussian smearing of 0.2 eV. Each energy had a search for lower electronic states. rev-vdW-DF2's also tested for a magnet, and the other methods have spin only where it found one. Wavenumbers are with the slab held still, so by the reduced mass the stretch of a bond to one of its atoms is too low, by up to about half where that atom is much the lighter. Reactants and products are each at their lowest found, and apart, from runs that aren't among those timed here. Free molecules and solids were relaxed in rev-vdW-DF2 too, in cells and meshes of their own, and each method has one cutoff for them and the slab. Atoms count as bonded within 1.22 times the sum of their covalent radii plus 0.1 Å, and hollows of different stacking aren't told apart.", "search": "The learned potential PET-MAD began 18 scans and 40 guesses with the bonds half made, and refined the lowest, which it also tried at 24 other places. Another learned potential climbed from 32 copies of the lowest tops. DFT tried 2 of the lowest paths, and a lower one may exist. Moves between sites and conformers are taken to be faster than the step. One calculator jumped between all these structures, which is the likely cause of any warning on its trajectory's energy.", "known_errors": ["Against 15 barriers of small molecules on Ru, Rh, Ir and NiAl, derived from measurements (three are those of functionals that match molecular beams, one of them RPBE), the mean absolute error was 0.41 eV (46% of the mean size) in rev-vdW-DF2, 0.50 (55%) in r²SCAN+rVV10, 0.35 (39%) in optB88-vdW and 0.16 (18%) in RPBE. On average rev-vdW-DF2 put the 7 from the gas 0.56 eV (77%) too low, the 5 splittings on the surface 0.29 eV (31%) too low and the 3 recombinations 0.28 eV (22%) too high. In rev-vdW-DF2, 29 differences between them of over 0.2 eV (0.87 on average) were 58% off, and 86% had the right sign. So rev-vdW-DF2 missed our pass mark (0.2 eV and 25%, with differences under 50% off and 85% right in sign). RPBE met it. Trends between faces are barely tested. No measured case had a halogen, a precursor or a large ligand, or was on Mo or a silicide.", "A random 162 steps were searched again on PET-MAD alone, about three times as hard and from another seed. In rev-vdW-DF2 its top was over 0.1 eV lower (about 14% of a typical barrier) in 24, and that much higher in 11. Only 10 of the lower ones were converged saddles that lead to the products, and those were at most 0.5 eV lower.", "As a test of the program alone, VASP made r²SCAN+rVV10 single points on the same structures for 1099 steps of smaller fragments without spin. Its barriers differed from our DFT code's by a mean 0.004 eV (0.6% of their mean size), and by at most 0.03."], "outcome": "The top is a saddle that was converged on DFT's forces, with a negative curvature along its mode. DFT relaxations from its two sides gave the structures before and after it. Those could stop at 0.05 eV/Å, so either may be a shelf and no true minimum.", "top_above_the_reactants_eV": {"rev-vdW-DF2": 1.54, "r²SCAN+rVV10": 1.3, "optB88-vdW": 1.63, "RPBE": 1.9, "range": "0.60 eV, 38% of their mean size (0.33 eV without RPBE)"}, "top_above_the_free_molecule_eV": {"rev-vdW-DF2": 0.79, "r²SCAN+rVV10": 0.38, "optB88-vdW": 0.86, "RPBE": 1.72, "range": "1.34 eV, 143% of their mean size (0.48 eV without RPBE)", "signs": "agree"}, "reaction_energy_eV": {"rev-vdW-DF2": 0.84, "r²SCAN+rVV10": 0.5, "optB88-vdW": 0.93, "RPBE": 1.18, "range": "0.68 eV, 79% of their mean size (0.43 eV without RPBE)", "signs": "agree"}, "rates": {"about": "By transition-state theory, at kT/h over the highest in free energy of the top and the two sides, with no tunnelling, diffusion or count of equivalent paths. Where two fragments meet, a constant is per site, and is to be multiplied by both coverages. The adsorbate's atoms vibrate harmonically on a rigid slab, with imaginary modes and those under 50 cm⁻¹ raised to that, which understates the entropy of what is loosely bound.", "°C": [200, 300, 400], "forward": {"rev-vdW-DF2_zero_point_change_to_the_top_eV": -0.13, "rev-vdW-DF2_prefactor_over_the_top_at_300_°C_per_s": "2.4e+11", "log10_rate_constant_per_s": {"rev-vdW-DF2": [-3.6, -1.0, 0.9], "r²SCAN+rVV10": [-1.0, 1.1, 2.7], "optB88-vdW": [-4.6, -1.8, 0.2], "RPBE": [-7.4, -4.1, -1.8], "range": [6.4, 5.2, 4.5], "range_without_RPBE": [3.6, 2.9, 2.5]}}, "backward": {"rev-vdW-DF2_zero_point_change_to_the_top_eV": 0.03, "rev-vdW-DF2_prefactor_over_the_top_at_300_°C_per_s": "4.3e+12", "log10_rate_constant_per_s": {"rev-vdW-DF2": [4.9, 6.2, 7.2], "r²SCAN+rVV10": [3.8, 5.4, 6.5], "optB88-vdW": [4.9, 6.2, 7.2], "RPBE": [4.7, 6.1, 7.1], "range": [1.1, 0.8, 0.7], "range_without_RPBE": [1.1, 0.8, 0.7]}}, "from_the_gas": {"about": "Of an ideal gas that is trapped at every collision, and then either leaves or takes this step, on 15 sites a nm².", "collisions_per_site_and_s_at_10_Pa": [15000.0, 14000.0, 13000.0], "log10_chance_per_collision": {"rev-vdW-DF2": [-12.4, -11.0, -9.9], "r²SCAN+rVV10": [-8.0, -7.3, -6.8], "optB88-vdW": [-13.2, -11.6, -10.4], "RPBE": [-22.3, -19.1, -16.8], "range": [14.3, 11.8, 10.0], "range_without_RPBE": [5.2, 4.3, 3.6]}}}, "in_rev-vdW-DF2": {"apart": {"CH2NH*": "N to 1 Cu", "CH2*": "C to 3 Cu", "NH*": "N to 3 Cu"}, "along_the_path": {"before": {"eV_against_the_top_on_the_structures_mesh": -1.4, "parting_C1–N4_Å": 1.33, "bonded": "C to 1 Cu; N to 2 Cu"}, "top": {"eV_against_the_top_on_the_structures_mesh": 0.0, "parting_C1–N4_Å": 2.08, "bonded": "C to 3 Cu; N to 3 Cu"}, "after": {"eV_against_the_top_on_the_structures_mesh": -0.45, "parting_C1–N4_Å": 2.92, "bonded": "C to 3 Cu; N to 3 Cu"}}, "at_the_top": {"bonds_to_the_slab_Å": {"C1–Cu(s)": [1.99, 2.15, 2.2], "N4–Cu(s)": [1.92, 1.93, 2.05]}, "own_bonds_Å": {"C1–H2": 1.1, "C1–H3": 1.11, "N4–H5": 1.02}, "bader_charge_e": -0.89, "bader_charges_e": {"C1": -0.36, "H2": 0.06, "H3": 0.05, "N4": -1.01, "H5": 0.37}, "work_function_eV": {"clean": 5.02, "with_it": 4.43}, "d_band_centre_of_the_bonded_atoms_when_clean_eV": -2.44, "largest_move_of_a_slab_atom_Å": 0.15, "wavenumbers_cm-1": "393i 187 231 369 430 464 485 593 717 833 883 1328 2896 2993 3387", "structure_Å": "C1 0.00 0.00 1.51; H2 0.18 0.71 2.33; H3 -0.09 -1.00 1.97; N4 -2.06 -0.05 1.27; H5 -2.26 0.09 2.27; Cu(s) 0.35 -1.48 -0.01; Cu(s) -0.96 0.92 0.03; Cu(s) 1.54 0.73 0.13; Cu(s) -2.29 -1.56 0.09; Cu(s) -3.53 0.79 0.10"}}, "notes": ["No barrier was sought between the gas and its adsorbed state."], "run_times": ["a search for a fragment's poses with the learned potential PET-MAD (69 atoms): 277 s on 16 vCPUs (Intel Xeon).", "a search for a step's saddles with the learned potential PET-MAD (69 atoms): 882 s on 16 vCPUs (Intel Xeon).", "rev-vdW-DF2 search for a saddle and its ends in our DFT code, with the learned potential PET-MAD choosing the steps (69 atoms): 508 s on 16 vCPUs (AMD EPYC).", "rev-vdW-DF2 relaxation of a slab in our DFT code (64 atoms): 33 s on 16 vCPUs (AMD EPYC).", "rev-vdW-DF2 single point on a slab in our DFT code, with a search for lower electronic states, 3 runs (64 to 69 atoms): 61 to 408 s each on 16 vCPUs (AMD EPYC, Intel Xeon).", "r²SCAN+rVV10 single point on a slab in our DFT code, with a search for lower electronic states, 2 runs (64 to 69 atoms): 156 to 342 s each on 16 vCPUs (AMD EPYC).", "optB88-vdW single point on a slab in our DFT code, with a search for lower electronic states, 2 runs (64 to 69 atoms): 51 to 104 s each on 16 vCPUs (AMD EPYC, Intel Xeon).", "RPBE single point on a slab in our DFT code, with a search for lower electronic states, 2 runs (64 to 69 atoms): 42 to 57 s each on 16 vCPUs (AMD EPYC, Intel Xeon).", "searches for saddles and their ends with a learned potential, and not DFT (69 atoms): 18 s on one shared H100.", "rev-vdW-DF2 force constants of an adsorbate by finite differences in our DFT code (69 atoms): 403 s on 16 vCPUs (AMD EPYC)."]}